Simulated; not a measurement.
{"material": "amorphous Dy₀.₇Ga₀.₃O₀.₉₁N₀.₃₉ on GaN", "family": "amorphous insulators on GaN and silicon carbide", "design": {"channel": "GaN", "host": "Dy", "guest": "Ga", "share": 0.3, "nitrogen": 0.3}, "what": "one cell of amorphous Dy₀.₇Ga₀.₃O₀.₉₁N₀.₃₉", "formula": "Dy32Ga14N18O42", "method": "Quenched from the melt with the learned potential PET-MAD, which also gave the vibrations, and relaxed with its cell in r²SCAN (our DFT code). The gap with vibrations is from one snapshot, so its difference from the gap at rest is noisy. A gap is at Γ. It passes over one filled level for every 20 anions, and up to as many empty ones that are spread over fewer than ten atoms. The optical permittivity is from r²SCAN in VASP.", "check_against_measurements": {"summary": "Barriers for holes were compared with 18 photoemission values from three groups, mostly of simple oxides on GaN. A change of insulator within one group's values was 0.63 eV off, against 1.03 eV for predicting no change, but among the metal oxides alone it was hardly better than predicting no change. Barriers for electrons failed the same check (1.6 eV off, no better than no change), and oxynitrides, the interface's own dipole and the other properties are unchecked.", "properties": {"barrier for holes": {"bar": "missed, with an error in a change of 0.63 eV, where 0.5 was allowed and predicting no change gives 1.03", "least_change_taken_as_resolved": "0.65 eV"}}, "failed": {"barrier for electrons": "an error in a change of 1.63 eV, against a bar of 0.50 and 1.60 for predicting no change"}}, "known_limit": "Against 12 measured cases on GaN and SiC, ten of this method's conduction edges were within about 0.8 eV, as often high as low. MgO's was about 3 eV too low, and that of an oxide of Al and Ti 1.5 eV too high. So a change in the barrier for electrons between insulators was no better than predicting none. Where our DFT code holds a lanthanide's 4f shell in the core, it uses pslibrary's PAW files with an added f projector. That projector was set by agreement with VASP, so a repeat in VASP isn't wholly independent.", "caveats": ["The learned potential treated Dy as Y. DFT has Dy with its 4f shell in the core, so the edges leave out any 4f levels.", "By our own rule, a cell is partly crystallised if its cations' strongest Bragg peak is over half a perfect crystal's. Glassy ones have 0.15 to 0.4 of it, and some lie between.", "The hybrid's gaps of these glasses can miss those of real films by about 2 eV either way. Silica's is 9.9 eV against a measured 8.9 (Afanas'ev and Stesmans, 2000), and MgO's barriers on GaN are 2.3 eV for holes and 0.1 for electrons, against a measured 1.2 and 2.8 (Supardan and colleagues, 2019)."], "quench_ps": 14.4, "partly_crystallised": false, "density_g_cm3": 7.574, "optical_permittivity_zz": 4.478, "gap_ev": {"r2scan": 2.676, "hse06": 3.504, "dielectric_dependent_pbe0": 4.014, "dielectric_dependent_pbe0_with_vibrations": 3.79}, "cations": {"Dy": {"anions_around": 5.844, "median_bond_angstrom": 2.303}, "Ga": {"anions_around": 4.0, "median_bond_angstrom": 1.906}}, "largest_force_left_ev_angstrom": 0.048, "structure_from_learned_potential": {"lattice_angstrom": [[11.615, 0.0, 0.0], [0.0, 11.615, 0.0], [0.0, 0.0, 11.615]], "sites_fractional": [["O", 0.9507, 0.3861, 0.3362], ["O", 0.6291, 0.7314, 0.0248], ["O", 0.4511, 0.2533, 0.8869], ["Ga", 0.0183, 0.8205, 0.4811], ["N", 0.449, 0.3174, 0.6154], ["O", 0.485, 0.6267, 0.5506], ["Ga", 0.8116, 0.1618, 0.6328], ["Ga", 0.1342, 0.3857, 0.9435], ["Dy", 0.2215, 0.7325, 0.335], ["O", 0.6339, 0.5059, 0.2522], ["Dy", 0.4772, 0.372, 0.0311], ["O", 0.9391, 0.8175, 0.8782], ["N", 0.8696, 0.1227, 0.2335], ["Dy", 0.5157, 0.6539, 0.2166], ["Dy", 0.0781, 0.7582, 0.7762], ["O", 0.4734, 0.3198, 0.3582], ["Dy", 0.5008, 0.957, 0.2885], ["Ga", 0.9848, 0.5833, 0.5265], ["O", 0.2668, 0.5234, 0.6054], ["O", 0.4121, 0.5394, 0.0814], ["Dy", 0.8459, 0.5093, 0.7708], ["Dy", 0.393, 0.4595, 0.4835], ["Dy", 0.2559, 0.8923, 0.1098], ["Ga", 0.189, 0.1862, 0.0969], ["N", 0.5944, 0.7816, 0.3592], ["N", 0.8055, 0.2004, 0.9579], ["Dy", 0.5989, 0.6064, 0.8791], ["O", 0.2525, 0.0668, 0.0083], ["O", 0.6601, 0.0495, 0.3872], ["N", 0.0708, 0.2526, 0.0104], ["Dy", 0.8231, 0.8764, 0.7475], ["O", 0.3244, 0.2907, 0.1233], ["O", 0.1238, 0.952, 0.4686], ["O", 0.6523, 0.4986, 0.7127], ["Ga", 0.7307, 0.3262, 0.0336], ["N", 0.4516, 0.9479, 0.909], ["Dy", 0.2654, 0.9736, 0.8373], ["N", 0.9118, 0.6522, 0.1679], ["O", 0.2345, 0.6866, 0.1575], ["Dy", 0.0417, 0.0488, 0.6166], ["N", 0.0909, 0.6799, 0.46], ["O", 0.8956, 0.5647, 0.936], ["O", 0.3688, 0.0503, 0.1943], ["Dy", 0.289, 0.236, 0.7], ["Dy", 0.8502, 0.37, 0.5106], ["Dy", 0.6742, 0.6451, 0.5952], ["Dy", 0.2681, 0.4858, 0.2019], ["N", 0.7073, 0.2971, 0.4019], ["O", 0.6932, 0.8433, 0.6115], ["N", 0.1325, 0.1827, 0.2565], ["Dy", 0.1024, 0.3022, 0.4323], ["O", 0.04, 0.429, 0.5568], ["Dy", 0.3407, 0.6851, 0.6833], ["Dy", 0.0251, 0.0247, 0.3138], ["O", 0.1977, 0.6153, 0.8021], ["O", 0.5924, 0.9904, 0.1137], ["Ga", 0.7892, 0.1588, 0.367], ["Ga", 0.1375, 0.4926, 0.6955], ["N", 0.9101, 0.8627, 0.3677], ["O", 0.1057, 0.8736, 0.2244], ["O", 0.3555, 0.8477, 0.3963], ["O", 0.3696, 0.5956, 0.329], ["Dy", 0.306, 0.9735, 0.5393], ["Dy", 0.2755, 0.644, 0.9724], ["O", 0.2511, 0.384, 0.3638], ["O", 0.9979, 0.5966, 0.6948], ["O", 0.7444, 0.6879, 0.7874], ["O", 0.2244, 0.8514, 0.691], ["Ga", 0.95, 0.7995, 0.223], ["O", 0.1939, 0.1728, 0.5432], ["Dy", 0.4501, 0.1051, 0.0277], ["Ga", 0.536, 0.8648, 0.0197], ["N", 0.6063, 0.2699, 0.1293], ["Ga", 0.4801, 0.7691, 0.4708], ["O", 0.1381, 0.1039, 0.7699], ["O", 0.8643, 0.8863, 0.1141], ["O", 0.4288, 0.6542, 0.8434], ["Ga", 0.9776, 0.5412, 0.0695], ["Dy", 0.9906, 0.2137, 0.8392], ["O", 0.3761, 0.0619, 0.6981], ["N", 0.888, 0.0709, 0.7446], ["Dy", 0.5517, 0.1986, 0.4966], ["N", 0.1369, 0.3588, 0.7872], ["Dy", 0.7711, 0.0456, 0.0915], ["O", 0.4199, 0.081, 0.4266], ["O", 0.8466, 0.4163, 0.1152], ["O", 0.6394, 0.4271, 0.9347], ["O", 0.9759, 0.8603, 0.6324], ["O", 0.2072, 0.8205, 0.9407], ["Dy", 0.3294, 0.2027, 0.3056], ["Dy", 0.5411, 0.9667, 0.735], ["Dy", 0.827, 0.74, 0.0005], ["Dy", 0.8196, 0.5267, 0.2856], ["O", 0.4482, 0.8485, 0.6099], ["Dy", 0.9632, 0.276, 0.1749], ["N", 0.8229, 0.5645, 0.4981], ["Ga", 0.7486, 0.1111, 0.8346], ["O", 0.4356, 0.8184, 0.1426], ["N", 0.9068, 0.1575, 0.4959], ["O", 0.6986, 0.9611, 0.872], ["Ga", 0.6123, 0.3426, 0.2762], ["Dy", 0.5777, 0.3225, 0.7541], ["O", 0.8453, 0.3226, 0.7013], ["Dy", 0.7366, 0.8864, 0.435], ["N", 0.6532, 0.1458, 0.6878], ["N", 0.1347, 0.5025, 0.0509]]}, "structure_after_r2scan": {"lattice_angstrom": [[11.603, -0.07, 0.054], [-0.07, 11.581, -0.079], [0.054, -0.079, 11.585]], "sites_fractional": [["O", 0.9515, 0.3868, 0.3358], ["O", 0.6275, 0.7309, 0.0259], ["O", 0.4525, 0.2524, 0.8903], ["Ga", 0.0166, 0.8191, 0.4802], ["N", 0.4484, 0.3196, 0.6155], ["O", 0.4872, 0.627, 0.5504], ["Ga", 0.8127, 0.1611, 0.6306], ["Ga", 0.1365, 0.3845, 0.9425], ["Dy", 0.2219, 0.7374, 0.3348], ["O", 0.6326, 0.5049, 0.2495], ["Dy", 0.4789, 0.3716, 0.0352], ["O", 0.9389, 0.8181, 0.8811], ["N", 0.8682, 0.1206, 0.2306], ["Dy", 0.517, 0.6553, 0.2149], ["Dy", 0.0793, 0.7598, 0.7778], ["O", 0.4736, 0.3192, 0.3588], ["Dy", 0.5011, 0.9583, 0.2896], ["Ga", 0.9855, 0.5831, 0.5264], ["O", 0.2669, 0.5257, 0.6037], ["O", 0.4114, 0.5404, 0.0811], ["Dy", 0.8472, 0.509, 0.7704], ["Dy", 0.3936, 0.4613, 0.4821], ["Dy", 0.2557, 0.8954, 0.1098], ["Ga", 0.1887, 0.1877, 0.0973], ["N", 0.5962, 0.7831, 0.3565], ["N", 0.8079, 0.2006, 0.9571], ["Dy", 0.5978, 0.6027, 0.8811], ["O", 0.2536, 0.0679, 0.0089], ["O", 0.659, 0.049, 0.3886], ["N", 0.0721, 0.2508, 0.009], ["Dy", 0.8234, 0.875, 0.7508], ["O", 0.325, 0.2906, 0.1258], ["O", 0.1245, 0.9498, 0.4667], ["O", 0.6539, 0.4965, 0.7151], ["Ga", 0.7308, 0.3243, 0.0343], ["N", 0.452, 0.9479, 0.9093], ["Dy", 0.2666, 0.9757, 0.8378], ["N", 0.9111, 0.651, 0.1681], ["O", 0.231, 0.6863, 0.1579], ["Dy", 0.0412, 0.0481, 0.6151], ["N", 0.0904, 0.6794, 0.4566], ["O", 0.8983, 0.5619, 0.9362], ["O", 0.3684, 0.0502, 0.1955], ["Dy", 0.2874, 0.2361, 0.6975], ["Dy", 0.8501, 0.3707, 0.51], ["Dy", 0.6745, 0.6433, 0.5997], ["Dy", 0.2668, 0.4891, 0.202], ["N", 0.708, 0.2978, 0.3999], ["O", 0.6917, 0.8414, 0.6159], ["N", 0.13, 0.1836, 0.2561], ["Dy", 0.1017, 0.3027, 0.4301], ["O", 0.0398, 0.4298, 0.5564], ["Dy", 0.3417, 0.6865, 0.6839], ["Dy", 0.0209, 0.0263, 0.3154], ["O", 0.1976, 0.6162, 0.8027], ["O", 0.5917, 0.9903, 0.1148], ["Ga", 0.7882, 0.1582, 0.3652], ["Ga", 0.1374, 0.4937, 0.6951], ["N", 0.9076, 0.8613, 0.3691], ["O", 0.1046, 0.8767, 0.2236], ["O", 0.3597, 0.8492, 0.3971], ["O", 0.3697, 0.5996, 0.3282], ["Dy", 0.3059, 0.9727, 0.5399], ["Dy", 0.2758, 0.645, 0.973], ["O", 0.2517, 0.3856, 0.3645], ["O", 0.9986, 0.5989, 0.6945], ["O", 0.7454, 0.6865, 0.7915], ["O", 0.2254, 0.8521, 0.6903], ["Ga", 0.9486, 0.7997, 0.2228], ["O", 0.1943, 0.1741, 0.5411], ["Dy", 0.4518, 0.1067, 0.0304], ["Ga", 0.5343, 0.8642, 0.0191], ["N", 0.6053, 0.2646, 0.1286], ["Ga", 0.4824, 0.7681, 0.4697], ["O", 0.1376, 0.1033, 0.7687], ["O", 0.8612, 0.8837, 0.1147], ["O", 0.4302, 0.6534, 0.8416], ["Ga", 0.9792, 0.5402, 0.0699], ["Dy", 0.9914, 0.2143, 0.8378], ["O", 0.3775, 0.0634, 0.6982], ["N", 0.8864, 0.0701, 0.742], ["Dy", 0.5507, 0.2002, 0.4967], ["N", 0.136, 0.3593, 0.7852], ["Dy", 0.7704, 0.0426, 0.0872], ["O", 0.4198, 0.0818, 0.4264], ["O", 0.8454, 0.4146, 0.1179], ["O", 0.64, 0.4259, 0.9372], ["O", 0.9765, 0.8594, 0.6336], ["O", 0.2081, 0.8212, 0.9403], ["Dy", 0.3277, 0.2024, 0.3082], ["Dy", 0.5414, 0.9683, 0.7339], ["Dy", 0.8257, 0.7355, 0.0008], ["Dy", 0.8192, 0.5248, 0.2863], ["O", 0.4484, 0.8498, 0.609], ["Dy", 0.9622, 0.2749, 0.1734], ["N", 0.8227, 0.5637, 0.4997], ["Ga", 0.7483, 0.113, 0.8328], ["O", 0.4324, 0.8173, 0.1417], ["N", 0.9076, 0.1542, 0.4923], ["O", 0.6986, 0.9635, 0.8729], ["Ga", 0.6125, 0.3411, 0.2751], ["Dy", 0.576, 0.3211, 0.755], ["O", 0.8495, 0.3222, 0.7005], ["Dy", 0.7347, 0.8877, 0.439], ["N", 0.6533, 0.147, 0.6862], ["N", 0.1359, 0.5026, 0.05]]}, "run_times": ["r²SCAN and HSE06 on the channel's crystal in our DFT code (4 atoms): 11 s on 16 vCPUs (Intel Xeon).", "melt, quench and vibrations of the glass with PET-MAD, 6 runs (106 atoms): 939 to 1,050 s each on 4 vCPUs (Intel Xeon).", "r²SCAN relaxation of the glass in our DFT code, 6 runs (106 atoms): 121 to 593 s each on 16 vCPUs (AMD EPYC, Intel Xeon).", "levels of the glass in our DFT code, once with HSE06 and twice with dielectric-dependent PBE0, 6 runs (106 atoms): 275 to 539 s each on 16 vCPUs (AMD EPYC).", "melt and quench of the insulator on the channel with PET-MAD, 10 runs (291 atoms): 633 to 2,112 s each on 16 vCPUs (AMD EPYC, Intel Xeon).", "r²SCAN relaxation of the stack in our DFT code, 10 runs (381 atoms): 438 to 1,362 s each on 16 vCPUs (AMD EPYC, Intel Xeon)."]}